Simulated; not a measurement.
{"formula": "Rb3U2ZrSe6", "space_group": "C2/m", "property": "magnetic ground state among collinear orders", "method": {"name": "r²SCAN+rVV10", "program": "dft", "known_error": "On compounds of Ce, Yb and the actinides in our tests, it told rightly whether a magnet has a net moment or is an antiferromagnet in 29 of 41, and gave moments to 30 of 43 that have no magnetic order. Its competing phases and elements may have used any of our builds. Put on one zero, their energies agreed within 0.13 meV per atom in nine of ten, but about one magnetic run in fifty ended in another state."}, "notes": ["The moments are spins alone, and a site's is that within a sphere whose radius is about 0.4 of its atom's shortest bond.", "A label such as Se1 counts that element's sites, in the structure's order.", "The values with spin–orbit coupling rest on a further run, with no atom moved and the spins started along c. All the others leave it out. A small change in an actinide's spin doesn't show that the coupling matters little.", "A partly filled 5f shell has several states in r²SCAN, and a calculation can end in one that is up to 0.1 eV per atom above the lowest, with another gap and another ranking of the magnetic orders. In our tests, r²SCAN's volumes for metals with moments on uranium ran from 4% too small to 7% too large.", "The moments on uranium are the spins alone, without the orbital moment, which opposes the spin and is usually as large or larger. The real moments on uranium, and their order, may be quite different, and in many such metals they vanish.", "DFT can miss strong correlation in the 5f bands of uranium, so the real states at the Fermi level may be quite different.", "r²SCAN+rVV10 can give a metal moments that are too large, or that the real one lacks, and can choose the wrong order."], "caution": "Some of these results are doubtful; see the notes after them.", "values": {"magnetic_order": "antiferromagnetic", "kind_of_order_is_decided_in_this_method": false, "net_moment_μB_per_formula_unit": 0.0, "site_moments_μB": {"U": [2.61, -2.61], "Zr": [0.56, -0.56], "Se1": [0.03, -0.03], "Se2": [0.03, -0.03]}, "with_spin_orbit": {"sizes_of_spin_moments_μB": {"U": 2.45, "Zr": 0.54}}, "without_it_on_the_same_k_points": {"sizes_of_spin_moments_μB": {"U": 2.61, "Zr": 0.56}}, "list_of_orders": [{"order": "the ground state's order (spins opposed in none of the U–U pairs at 4.18 Å, none of the U–Zr pairs at 4.18 Å and all at 8.30 Å)", "energy_meV_per_magnetic_atom": -1.6}, {"order": "parallel spins", "energy_meV_per_magnetic_atom": 0}, {"order": "spins opposed in 1/3 of the U–U pairs at 4.18 Å, 1/3 of the U–Zr pairs at 4.18 Å and none at 8.30 Å (0.3 μB on Zr)", "energy_meV_per_magnetic_atom": 21}, {"order": "spins opposed in all of the U–U pairs at 4.18 Å, half of the U–Zr pairs at 4.18 Å and half at 8.30 Å (0.2 μB on Zr)", "energy_meV_per_magnetic_atom": 51}]}, "structure": {"cell": {"a": 7.232, "b": 12.53, "c": 8.302, "beta": 106.91}, "sites": [["Rb", "2a", 0, 0, 0], ["Rb", "4g", 0, 0.3309, 0], ["U", "4h", 0, 0.1664, 0.5], ["Zr", "2d", 0, 0.5, 0.5], ["Se", "4i", 0.2483, 0, 0.7001], ["Se", "8j", 0.2257, 0.3407, 0.699]], "relaxed_in": "r²SCAN+rVV10", "starting_structure": "a calculated one from the Alexandria database"}, "ground_state": {"method": "r²SCAN+rVV10", "program": "dft", "energy_above_hull_meV_per_atom": 25}, "notes_on_the_results": {"notes": ["By their coarse meshes of k-points, the list's energies can be several meV off.", "The magnetic order is undecided, since the lowest states are too close to rank with confidence. One of them has a net moment of 7.0 μB per formula unit, and the values are for another. Spins are parallel out to 7.23 Å, and opposed in all of the U–Zr pairs at 8.30 Å and in all of the U–U pairs at 8.30 Å. The spins form alternating (001) layers, 7.9 Å apart.", "This is the lowest state found from 13 collinear starts. The list's distances and energies, per U or Zr atom, are from rougher runs with fewer k-points, on the structure relaxed from parallel spins. With the full k-points, and relaxed only where that promised a gain, this state lies 0.4 meV per U or Zr atom below parallel spins. Relaxing this order promised next to no gain, so its structure is the one to which the parallel start relaxed. The list leaves out further states, from +27 up."]}}